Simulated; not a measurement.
{"material": "amorphous Ga₃₀S₇₀", "nominal_atomic_percent": {"Ga": 30.0, "S": 70.0}, "how_its_cells_were_made": "A learned potential (a NEP) cooled 6 melts of about 100 atoms (starting temperature 1200 K) at 0.7 K/ps, under 0.3 GPa, and another, PET-MAD, annealed them. VASP, in r²SCAN+rVV10 without spin, then relaxed each glass's atoms and volume at 0 K. The melts were cooled under a load, which was chosen to bring six trial glasses near their measured densities. So fast a quench leaves more disorder than a real glass has, and the composition may really crystallise or unmix.", "cell": "Number 2 of 6. One cell's values scatter about the glass's.", "atoms_in_the_cell": {"Ga": 30, "S": 70}, "structure": {"method": "A learned potential's quench, last relaxed in r²SCAN+rVV10 by our DFT code.", "cubic_cell_side_angstrom": 13.473, "positions_angstrom": {"Ga": [[4.93, 9.27, 4.61], [6.89, 12.12, 3.51], [12.0, 10.99, 9.72], [0.25, 8.65, 11.53], [8.88, 6.22, 0.23], [10.71, 6.36, 2.66], [11.09, 0.41, 7.44], [9.39, 8.8, 4.56], [1.59, 7.9, 5.57], [2.59, 2.13, 5.9], [10.47, 3.67, 0.18], [9.93, 8.54, 11.24], [8.92, 12.17, 11.4], [6.27, 8.21, 12.32], [4.19, 5.39, 6.42], [8.51, 1.36, 5.61], [3.7, 8.47, 7.82], [10.7, 3.36, 7.66], [3.14, 10.42, 11.05], [4.96, 12.76, 6.37], [5.79, 2.81, 4.26], [11.31, 11.01, 13.16], [5.22, 2.49, 8.21], [9.71, 4.97, 10.56], [8.26, 3.54, 2.68], [1.11, 12.14, 12.32], [12.02, 10.49, 5.9], [11.48, 6.45, 5.78], [0.1, 3.27, 7.62], [8.22, 1.53, 9.4]], "S": [[2.07, 8.99, 2.71], [8.78, 3.73, 8.77], [2.97, 9.71, 6.0], [4.95, 12.74, 2.38], [4.02, 9.5, 2.48], [1.98, 7.1, 3.5], [10.05, 2.44, 1.94], [2.57, 2.71, 13.01], [5.57, 7.13, 5.55], [13.27, 9.21, 9.44], [8.8, 0.11, 7.63], [9.39, 7.12, 6.05], [3.08, 13.42, 5.07], [5.11, 7.31, 0.62], [3.15, 0.89, 0.13], [5.98, 1.32, 6.3], [11.95, 4.44, 10.88], [1.37, 6.53, 0.3], [4.49, 11.77, 8.36], [9.24, 11.68, 0.06], [11.7, 8.81, 12.7], [6.08, 1.52, 9.98], [12.68, 13.19, 4.1], [12.39, 12.35, 11.6], [6.2, 11.12, 5.46], [3.75, 3.82, 4.78], [5.4, 10.43, 12.23], [9.7, 10.51, 9.96], [11.99, 5.21, 4.03], [1.46, 13.33, 0.74], [1.68, 9.91, 12.82], [11.64, 12.81, 2.29], [0.18, 11.51, 4.51], [12.0, 2.9, 12.19], [4.74, 5.43, 13.33], [9.44, 0.8, 11.11], [10.61, 8.6, 2.67], [6.36, 11.18, 9.03], [12.9, 8.36, 6.15], [4.11, 0.78, 3.37], [12.44, 12.04, 7.69], [7.84, 3.57, 5.03], [9.92, 10.83, 5.42], [6.15, 2.97, 2.07], [9.59, 7.02, 9.69], [0.49, 2.59, 5.54], [1.01, 6.48, 11.76], [8.37, 5.85, 2.42], [6.37, 11.84, 10.98], [10.77, 2.01, 5.76], [5.89, 7.96, 7.42], [4.6, 5.56, 11.32], [2.53, 12.51, 10.66], [8.43, 0.21, 3.69], [8.43, 8.37, 13.04], [5.48, 4.66, 8.06], [12.12, 5.14, 7.67], [2.93, 1.81, 8.17], [8.5, 4.34, 12.42], [6.2, 6.65, 10.68], [2.37, 6.52, 7.24], [12.45, 11.09, 1.73], [1.94, 3.47, 8.94], [2.19, 3.62, 1.43], [7.35, 10.34, 2.18], [12.08, 1.89, 8.87], [11.16, 5.88, 0.43], [7.22, 8.8, 3.52], [0.57, 4.75, 1.04], [3.23, 8.52, 9.97]]}}, "density": {"method": "The volume that VASP's r²SCAN+rVV10 gave after the learned potential's quench.", "known_error": "It was about 4% under the measured density in 32 chalcogenide glasses and films.", "g_per_cm3": 2.94}, "thermal_conductivity": {"method": "Calculated by the harmonic theory of Allen and Feldman, in r²SCAN+rVV10 without spin, by our plane-wave PAW DFT code. That relaxed the cell's atoms again at its volume, to 0.003 eV/Å, and found its force constants by perturbation theory, at 420 eV and Γ. They were interpolated to 4×4×4 wavevectors. The long-ranged forces of the Born charges are left out in this cell, where the filled and empty levels at that k-point, which may be a defect's, lie within 0.5 eV, and the levels there are smeared by 0.05 eV. A mode's diffusivity sums its couplings to the others by the heat flux, and we gave that sum's delta function a Gaussian's standard deviation of 0.66 meV, which is four spacings of the lower half of the modes. The modes have Bose–Einstein statistics, and the structure is frozen at every temperature. Anharmonicity, the long free paths of sound waves, any electrons' heat and a film's interfaces are left out.", "known_error": "It usually reads low, and it failed its check on changes. For about 35 chalcogenide glasses and films at room temperature, it gave a median of about 0.75 of the measured value, and 0.6 to 1.15 for eight in ten. Most bulk selenides read about 0.7, as did Ge₂Sb₂Te₅, the best-measured film, while one laboratory's films and two Te-rich glasses mostly read high. It followed the changes among bulk Ge–Ga–Se glasses, but among like tellurides it did worse than assuming none. Other temperatures are unchecked, and many such glasses soften or crystallise below 600 K.", "at_300_k_w_per_m_k": 0.229, "along_x_y_and_z_at_300_k_w_per_m_k": [0.235, 0.247, 0.205], "by_temperature_w_per_m_k": {"100 K": 0.19, "150 K": 0.21, "200 K": 0.22, "250 K": 0.226, "300 K": 0.229, "400 K": 0.233, "500 K": 0.234, "600 K": 0.235}}, "run_times": ["r²SCAN+rVV10 relaxation, perturbation theory and Allen–Feldman sums in our DFT code (100 atoms): 821 s on 16 vCPUs (AMD EPYC)."]}